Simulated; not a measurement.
{"formula": "CaCdSn2Se4", "space_group": "P2/m", "property": "relaxed structure and formation energy", "method": {"name": "r²SCAN+rVV10", "program": "dft"}, "notes": ["A learned potential took the relaxation's first steps, and DFT finished it. No distortion of lower symmetry was looked for, except any that an order of spins or orbitals brings, so the crystal may be unstable against one.", "The values with spin–orbit coupling rest on a further run, with no atom moved. All the others leave it out.", "The hull is built from a list of measured and predicted phases of these elements, in the same method. Most of those were relaxed by a learned potential and then loosely by DFT, which in a few left the potential's cell as it was.", "A label such as Sn1 counts that element's sites, in the structure's order.", "The formation energy is relative to fcc Ca, hcp Cd, grey Sn and trigonal Se.", "Our list of phases has no other structure of this formula, so none was compared."], "caution": "Some of these results are doubtful; see the notes after them.", "structure": {"cell": {"a": 7.232, "b": 4.174, "c": 7.271, "beta": 109.65}, "sites": [["Ca", "1a", 0, 0, 0], ["Cd", "1e", 0.5, 0.5, 0], ["Sn", "1f", 0, 0.5, 0.5], ["Sn", "1g", 0.5, 0, 0.5], ["Se", "2m", 0.2599, 0, 0.764], ["Se", "2n", 0.2494, 0.5, 0.2411]], "relaxed_in": "r²SCAN+rVV10", "before_relaxation": {"source": "a calculated one from the Alexandria database", "space_group": "P2/m", "cell": {"a": 7.322, "b": 4.221, "c": 7.354, "beta": 109.75}, "sites": [["Ca", "1a", 0, 0, 0], ["Cd", "1e", 0.5, 0.5, 0], ["Sn", "1f", 0, 0.5, 0.5], ["Sn", "1g", 0.5, 0, 0.5], ["Se", "2m", 0.2593, 0, 0.7636], ["Se", "2n", 0.2481, 0.5, 0.2418]]}}, "values": {"formation_energy_eV_per_atom": -0.924, "energy_above_hull_meV_per_atom": 81, "cohesive_energy_eV_per_atom": 3.58, "band_gap_eV": 0.0, "states_at_fermi_level_per_eV_per_atom": 0.007, "unenhanced_sommerfeld_coefficient_mJ_per_K2_per_mol_of_atoms": 0.018, "density_g_per_cm3": 5.67, "volume_Å3_per_atom": 25.83, "magnetic_order": "none", "formation_energy_with_spin_orbit_eV_per_atom": -0.916, "band_gap_with_spin_orbit_eV": 0.0, "states_at_fermi_level_with_spin_orbit_per_eV_per_atom": 0.008, "dimensions_of_bonding": 3, "is_polar": false, "nearest_neighbours_Å": {"Cd–Se": 2.88, "Ca–Se": 2.92, "Sn–Se": 2.98}, "neighbours": {"Ca": "6 Se (4 at 2.92 and 2 at 2.94 Å) [CaSe₆ octahedron]", "Cd": "6 Se (4 at 2.88 and 2 at 2.91 Å) [CdSe₆ octahedron]", "Sn1": "6 Se (2 at 3.01 and 4 at 3.02 Å) [SnSe₆ octahedron]", "Sn2": "6 Se (4 at 2.98 and 2 at 2.99 Å) [SnSe₆ octahedron]", "Se1": "2 Cd at 2.88 Å, 1 Ca at 2.94 Å and 3 Sn (1 at 2.99 and 2 at 3.02 Å)", "Se2": "1 Cd at 2.91 Å, 2 Ca at 2.92 Å and 3 Sn (2 at 2.98 and 1 at 3.01 Å)"}, "lowest_mixture_of_other_formulas": [{"formula": "SnSe", "space_group": "Pnma", "share_of_atoms": 0.5, "formation_energy_eV_per_atom": -0.478, "structure_is_from": "the Materials Project"}, {"formula": "CaSe", "space_group": "Fm-3m", "share_of_atoms": 0.25, "formation_energy_eV_per_atom": -2.337, "structure_is_from": "the Materials Project"}, {"formula": "CdSe", "space_group": "P6_3mc", "share_of_atoms": 0.25, "formation_energy_eV_per_atom": -0.726, "structure_is_from": "the Materials Project"}], "energy_above_that_mixture_meV_per_atom": 81}, "notes_on_the_results": {"notes": ["The states at the Fermi level are averaged over about 0.1 eV. The mesh of k-points doesn't resolve so few, so they and the Sommerfeld coefficient are only rough.", "Through its 6 Se, Ca shares edges with 2 Ca, 4 Cd and 6 Sn, and corners with 6 Sn. Through its 6 Se, Cd shares edges with 4 Ca, 2 Cd and 6 Sn, and corners with 6 Sn. Through its 6 Se, Sn1 shares edges with 4 Ca, 2 Cd and 6 Sn, and corners with 6 Cd. Through its 6 Se, Sn2 shares edges with 2 Ca, 4 Cd and 6 Sn, and corners with 6 Ca.", "No lower state came from starting with parallel spins.", "Any gap is under 0.05 eV, as the valence and conduction bands touch or nearly do.", "With spin–orbit coupling it has no gap, as the valence and conduction bands overlap by at least 0.03 eV. Without it there is none, as they overlap by at least 0.02 eV. The two overlaps come from different k-points, so a change in them needn't all be the coupling's.", "Its bands, in r²SCAN+rVV10, touch or overlap only slightly, and that functional can close a real gap."], "on_the_method": {"known_error": "On compounds with a large volume per atom in our tests, it missed measured formation enthalpies by 0.06 eV per atom and volumes by 1.7% on average. Its competing phases and elements may have used any of our builds. Put on one zero, their energies agreed within 0.13 meV per atom in nine of ten, but about one magnetic run in fifty ended in another state."}}, "run_times": {"relaxation_and_ground_state": ["The learned potential PET-MAD, first guess at the structure, which DFT may not use (8 atoms): 11 s on 4 vCPUs (AMD EPYC).", "r²SCAN+rVV10 single point, 2 runs (8 atoms): 19 s (144 k-points, light settings) and 27 s (48 k-points, spin-polarised) on 4 vCPUs (Intel Xeon).", "r²SCAN+rVV10 single point, 4 runs (8 atoms): from 8 s (256 k-points) to 25 s (420 k-points) on 16 vCPUs (Intel Xeon), summing to 54 s.", "r²SCAN+rVV10 relaxation (8 atoms, 96 k-points, 4 steps): 11 s on 16 vCPUs (Intel Xeon).", "r²SCAN+rVV10 single point with band energies, 2 runs (8 atoms, 120 k-points): 22 s (bands at 194 k-points) and 28 s (bands at 952 k-points) on 16 vCPUs.", "r²SCAN+rVV10 single point with band energies (8 atoms, 120 k-points, bands at 10 k-points): 19 s on 4 vCPUs (Intel Xeon).", "r²SCAN+rVV10 single point with density of states (8 atoms, 96 k-points, 768-point k-mesh for the density of states): 28 s on 16 vCPUs (Intel Xeon).", "r²SCAN+rVV10+SOC single point with density of states (8 atoms, 96 k-points, 768-point k-mesh for the density of states): 65 s on 16 vCPUs (Intel Xeon).", "r²SCAN+rVV10+SOC single point with band energies (8 atoms, 96 k-points, bands at 11 k-points): 17 s on 16 vCPUs (Intel Xeon).", "Together these used 65 vCPU-minutes."]}}